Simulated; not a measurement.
{"formula": "Pd5Cu5Au2", "space_group": "C2/m", "property": "Mössbauer parameters", "of": {"nucleus": "197Au"}, "method": {"name": "r²SCAN", "program": "dft", "known_error": "Those of linear gold(I) were 11 to 38% too small, and those of square-planar gold(III) up to 1.9 mm/s off, most of all where the measured one is near zero."}, "notes": ["Spin–orbit coupling is left out, which can move the gradients at and beside Au. In our tests it moved some heavy elements' by next to nothing, and Bi's in Bi₂Se₃ by over half.", "Where the asymmetry is near 1, the signs and Vzz's axis say little."], "values": {"sites": {"Au": {"isomer_shift_mm_per_s": null, "quadrupole_splitting_mm_per_s": -0.83, "Vzz_1e21_V_per_m2": -6.9, "asymmetry": 0.91, "Vzz_axis": "at 76° to its shortest bond (to Cu)"}}}, "structure": {"cell": {"a": 11.741, "b": 3.678, "c": 8.706, "beta": 116.52}, "sites": [["Pd", "2a", 0, 0, 0], ["Pd", "4i", 0.163, 0, 0.4964], ["Pd", "4i", 0.2441, 0, 0.2417], ["Cu", "2d", 0, 0.5, 0.5], ["Cu", "4i", 0.3328, 0, 0.9987], ["Cu", "4i", 0.4145, 0, 0.7514], ["Au", "4i", 0.0824, 0, 0.7541]], "relaxed_in": "r²SCAN", "starting_structure": "a calculated one from the Alexandria database"}, "ground_state": {"method": "r²SCAN", "program": "dft", "energy_above_hull_meV_per_atom": 33, "magnetic_order": "none"}, "notes_on_the_results": {"notes": ["The parameters are for atoms at rest. Velocities are for the γ ray of 77.3 keV. The splitting has the sign of eQVzz, for the ground level's tabulated quadrupole moment Q of +547 mb (Stone, IAEA, INDC(NDS)-0833, 2021).", "At Au the isomer shift comes out as +1.92 mm/s.", "By Löwdin's projections in the DFT code, Au's d orbitals hold 9.74 electrons, and dxy + dx²−y² − (dxz + dyz)/2 − dz² is +0.01, with z along the axis of Vzz. These counts move charge from anions to cations, so they compare only between sites with like neighbours, and to about 0.03 electron. A positive imbalance makes Vzz more positive, but uneven p orbitals, which aren't counted, often outweigh it.", "The isomer shift is against a source in Pt, from the density at the nucleus by a straight line that is fitted to the measured shifts of 12 sites. It misses those by nearly a fifth of their range, so the shift isn't given as a value."]}, "run_times": {"this_property": ["r²SCAN single point with electric field gradients (12 atoms, 1,152 k-points): 26 s on 16 vCPUs (Intel Xeon).", "r²SCAN single point with electric field gradients on a coarser k-mesh as a check (12 atoms, 525 k-points): 41 s on 4 vCPUs (Intel Xeon).", "r²SCAN single point (12 atoms, 525 k-points): 34 s on 16 vCPUs (AMD EPYC).", "Together these used 19 vCPU-minutes."]}}